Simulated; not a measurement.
{"material": "amorphous Co₈₆Hf₁₄", "nominal_atomic_percent": {"Co": 86.0, "Hf": 14.0}, "how_its_cells_were_made": "The learned potential PET-OMat-S 1.0 cooled 4 melts of about 100 atoms (starting temperature 1600 to 2000 K) at 13 to 15 K/ps, with its pressure corrected to DFT's, to 45% of their starting temperature, and then to 300 K in a few ps. VASP, in r²SCAN at one k-point, with collinear spin from a ferromagnetic start, then relaxed each glass's atoms and volume at 0 K. So fast a quench leaves more disorder than a real glass has, and the composition may really crystallise or unmix.", "cell": "Number 1 of 4. One cell's values scatter about the glass's.", "atoms_in_the_cell": {"Co": 86, "Hf": 14}, "structure": {"method": "A learned potential's quench, relaxed in r²SCAN by VASP.", "cubic_cell_side_angstrom": 10.691, "positions_angstrom": {"Co": [[10.37, 0.89, 6.81], [9.57, 7.2, 2.52], [10.0, 2.8, 5.35], [4.18, 9.67, 6.8], [5.28, 6.16, 1.98], [6.09, 1.99, 1.21], [7.28, 5.78, 5.52], [6.76, 10.6, 2.1], [9.65, 6.77, 4.73], [8.69, 9.81, 3.34], [3.43, 5.2, 4.08], [1.53, 2.14, 5.41], [2.72, 1.86, 1.86], [0.98, 8.64, 3.97], [3.22, 7.49, 3.17], [6.81, 3.71, 7.35], [3.77, 7.77, 0.84], [2.42, 0.64, 3.89], [3.74, 2.73, 4.05], [4.18, 8.39, 9.23], [0.39, 7.41, 6.32], [4.52, 3.77, 2.06], [1.79, 9.15, 10.57], [1.97, 8.23, 8.11], [6.04, 8.65, 0.45], [0.86, 4.79, 5.4], [1.02, 0.53, 0.88], [6.07, 2.05, 3.69], [3.95, 1.07, 5.67], [7.66, 3.35, 5.05], [0.47, 5.3, 1.49], [10.07, 7.31, 0.25], [7.55, 6.75, 0.88], [7.52, 6.04, 3.25], [10.11, 9.27, 7.68], [1.13, 6.26, 3.7], [8.47, 0.9, 5.22], [1.94, 3.66, 0.62], [1.36, 7.55, 1.73], [0.0, 4.82, 9.62], [5.61, 6.71, 9.86], [5.12, 5.41, 6.27], [5.64, 4.56, 4.12], [10.55, 2.77, 1.56], [6.94, 8.22, 2.71], [2.77, 5.51, 1.9], [9.27, 0.58, 1.29], [7.73, 8.09, 4.86], [8.58, 6.02, 9.47], [9.01, 4.87, 0.83], [4.27, 2.81, 10.56], [5.38, 2.93, 5.82], [1.61, 3.58, 3.38], [7.75, 9.72, 6.8], [5.37, 7.13, 4.31], [4.03, 5.16, 10.65], [3.1, 10.3, 8.68], [4.87, 4.18, 8.5], [8.29, 1.86, 3.04], [2.43, 1.46, 10.03], [6.83, 2.08, 9.26], [9.99, 9.8, 10.24], [0.45, 3.36, 7.45], [4.49, 0.62, 2.86], [3.64, 9.41, 4.5], [5.92, 10.17, 8.65], [1.35, 5.67, 7.66], [0.86, 10.57, 8.83], [6.66, 1.13, 6.83], [9.73, 9.34, 5.37], [10.48, 7.21, 8.63], [6.83, 5.84, 8.09], [8.3, 2.56, 0.62], [1.94, 1.62, 7.67], [4.86, 9.0, 2.51], [7.1, 3.92, 2.4], [7.35, 0.21, 10.53], [3.81, 6.21, 8.21], [8.4, 9.0, 1.13], [8.61, 0.38, 8.54], [10.64, 9.33, 1.84], [8.66, 2.34, 7.31], [2.41, 3.84, 9.03], [8.66, 3.68, 9.17], [2.45, 9.7, 2.2], [8.64, 7.47, 6.95]], "Hf": [[9.6, 4.4, 3.44], [10.58, 2.11, 9.68], [4.38, 10.66, 0.29], [3.03, 3.92, 6.46], [2.93, 7.11, 5.83], [9.33, 5.02, 6.88], [7.91, 8.48, 9.27], [1.65, 10.05, 6.17], [0.02, 0.87, 3.6], [6.48, 4.39, 10.61], [4.47, 1.69, 8.19], [5.88, 7.87, 6.92], [1.95, 6.45, 10.11], [6.16, 10.19, 4.7]]}}, "density": {"method": "The volume that VASP's r²SCAN gave after the learned potential's quench.", "known_error": "Against 31 measured amorphous metals it was 3% high on average, and its root-mean-square error in a change was 9%.", "g_per_cm3": 10.3}}